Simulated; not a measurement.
{"formula": "Ca2Rh3CuAs4", "space_group": "P-4m2", "property": "electric field gradients and quadrupole couplings", "method": {"name": "r²SCAN", "program": "dft", "known_error": "In our tests on 74 crystals, 83 quadrupole couplings of various elements lay typically 10% from the measured ones, and within 25% four times in five, though small ones can be far off."}, "notes": ["The gradients are for atoms at rest. Vzz is the tensor's principal value of largest size. A coupling is the size of eQVzz/h, for the isotope's tabulated quadrupole moment Q (Stone, IAEA, INDC(NDS)-0833, 2021). A site's number counts its element's sites in the structure's order."], "values": {"sites": {"Ca": {"Vzz_1e21_V_per_m2": -0.51, "asymmetry": 0.63, "isotope": "43Ca", "quadrupole_coupling_size_MHz": 0.504, "highest_NQR_line_MHz": 0.103}, "Rh1": {"Vzz_1e21_V_per_m2": 0.64, "asymmetry": 0.0}, "Rh2": {"Vzz_1e21_V_per_m2": -3.8, "asymmetry": 0.28}, "Cu": {"Vzz_1e21_V_per_m2": 1.02, "asymmetry": 0.0, "Vzz_axis": "along c", "isotope": "63Cu", "quadrupole_coupling_size_MHz": 5.44, "highest_NQR_line_MHz": 2.72}, "As1": {"Vzz_1e21_V_per_m2": -9.49, "asymmetry": 0.0, "isotope": "75As", "quadrupole_coupling_size_MHz": 71.4, "highest_NQR_line_MHz": 35.7}, "As2": {"Vzz_1e21_V_per_m2": -9.17, "asymmetry": 0.0, "isotope": "75As", "quadrupole_coupling_size_MHz": 69.0, "highest_NQR_line_MHz": 34.5}, "As3": {"Vzz_1e21_V_per_m2": -0.92, "asymmetry": 0.68, "isotope": "75As", "quadrupole_coupling_size_MHz": 6.91, "highest_NQR_line_MHz": 3.71}}}, "structure": {"cell": {"a": 4.295, "c": 9.769}, "sites": [["Ca", "2g", 0, 0.5, 0.252], ["Rh", "1a", 0, 0, 0], ["Rh", "2g", 0, 0.5, 0.6181], ["Cu", "1b", 0.5, 0.5, 0], ["As", "1c", 0.5, 0.5, 0.5], ["As", "1d", 0, 0, 0.5], ["As", "2g", 0, 0.5, 0.868]], "relaxed_in": "r²SCAN", "starting_structure": "a calculated one from the Alexandria database"}, "ground_state": {"method": "r²SCAN", "program": "dft", "energy_above_hull_meV_per_atom": 106, "magnetic_order": "none"}, "notes_on_the_results": {"notes": ["By Löwdin's projections, Cu's d orbitals hold 9.73 electrons, and dxy + dx²−y² − (dxz + dyz)/2 − dz² is −0.01, with z along the axis of Vzz. These counts move charge from anions to cations, so they compare only between sites with like neighbours, and to about 0.03 electron. A positive imbalance makes Vzz more positive, but uneven p orbitals, which aren't counted, often outweigh it.", "At Ca, Rh1, Rh2, As1, As2 and As3, a coarser mesh of k-points may change the gradient by up to a quarter, or by 0.04 × 10²¹ V/m² where it is small."]}, "run_times": {"this_property": ["r²SCAN single point with electric field gradients (10 atoms, 2,250 k-points): 37 s on 16 vCPUs (AMD EPYC).", "r²SCAN single point with electric field gradients (10 atoms, 1,024 k-points): 60 s on 4 vCPUs (AMD EPYC).", "r²SCAN single point (10 atoms, 486 k-points): 46 s on 4 vCPUs (AMD EPYC).", "Together these used 17 vCPU-minutes."]}}